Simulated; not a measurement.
{"formula": "SrPd3Sn2", "space_group": "P6/mmm", "property": "orbital make-up of the electronic states", "method": {"name": "r²SCAN, with Löwdin's projections of the states", "program": "our DFT code", "known_error": "In our tests on 61 crystals, our DFT code and VASP agreed within 0.05 eV on a centre and 1 point on a share nine times in ten, but another choice of orbitals often changes a share by 10 to 60% of itself, and typically moves a centre by 0.1 eV, or by 0.3 for an early metal's d and 0.7 for a metal's p."}, "notes": ["Our DFT code projects the states on free atoms' orbitals, made orthogonal by Löwdin's method, and our own script averages over energy, so counts and shares are approximate.", "A shell's centre is the mean energy of the middle 80% of its filled states, over all its element's atoms, and its marks are the means around their 10% and 90% points. Its count includes its share of the bonds, so a formally empty shell has one too.", "Energies are from the Fermi level, and states are counted down to −12 eV, or −17 for Sn 5s and Sn 5p. A shell may have gaps between its marks, so its centre is a mean and needn't be a level. Weight in a distant band can pull a mark far out, and the centre too.", "Densities of states are of both spins, and are converged to about 5%, except beside narrow peaks and in dips. Those at the Fermi level are averaged over about 0.1 eV, so beside a steep edge they take in its tail.", "The rest of the states lies in shells that aren't named, such as most elements' outer s, or in no orbital, as between the atoms. Most metals' empty p shells aren't projected on, so their neighbours' counts and shares take in part of that weight.", "The empty d shell of Sr is projected on for the shares, and not for the counts.", "The d shell of Sr is wide enough to take in part of the neighbours' states, so its weight at the Fermi level can be too high.", "These states are calculated without spin–orbit coupling, which would split Sn 5p."], "values": {"filled_shells": {"Pd 4d": {"electrons_per_atom": 9.4, "centre_eV": -3.3, "lower_mark_eV": -4.8, "upper_mark_eV": -2.0}, "Sn 5s": {"electrons_per_atom": 1.4, "centre_eV": -8.13, "lower_mark_eV": -9.8, "upper_mark_eV": -2.7}, "Sn 5p": {"electrons_per_atom": 2.9, "centre_eV": -3.44, "lower_mark_eV": -6.0, "upper_mark_eV": -0.7}}, "states_at_the_fermi_level_per_eV_per_atom": 0.49, "mean_states_per_eV_per_atom_in_ranges_from_the_fermi_level": {"−1.5 to 0 eV": 0.35, "−0.3 to 0 eV": 0.37, "0 to 0.3 eV": 0.57, "0 to 1.5 eV": 0.45}, "shares_at_the_fermi_level_percent": {"Sn 5p": 28, "Pd 4d": 21, "Sr 4d": 20, "Sn 5s": 4, "the rest": 27}, "states_at_the_fermi_level_per_eV_per_atom_of_its_element": {"Sr 4d": 0.58, "Pd 4d": 0.21, "Sn 5s": 0.064, "Sn 5p": 0.41}}, "structure": {"cell": {"a": 5.984, "c": 4.169}, "sites": [["Sr", "1a", 0, 0, 0], ["Pd", "3g", 0.5, 0, 0.5], ["Sn", "2c", "1/3", "2/3", 0]], "relaxed_in": "r²SCAN", "starting_structure": "a calculated one from the Alexandria database"}, "ground_state": {"method": "r²SCAN", "program": "our DFT code", "energy_above_hull_meV_per_atom": 41, "magnetic_order": "none"}, "notes_on_the_results": {"notes": ["Within 1.5 eV of the Fermi level the density of states, per eV and atom and averaged over about 0.1 eV, is highest (0.59) at +0.10 eV. Within 1.5 eV of the Fermi level it is lowest (0.24) at −0.85 eV."]}, "run_times": {"this_property": ["Our DFT code, r²SCAN single point with density of states, 2 runs (6 atoms, 441 k-points, 2,704-point k-mesh for the density of states): 29 to 30 s each on 4 vCPUs (AMD EPYC).", "Of these, the runs added for the analysis of the shells (methods run: r²SCAN) used 1.9 vCPU-minutes.", "Of these, the runs added for the analysis of the Fermi level (methods run: r²SCAN) used 2.0 vCPU-minutes.", "A calculation may also rest on runs that weren't added for it."]}}